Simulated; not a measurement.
{"formula": "PbWO4", "space_group": "P2_1/c", "property": "Bader charges", "method": {"name": "r²SCAN, with Bader's analysis of the density", "program": "our DFT code", "known_error": "In our tests on over 100 crystals, our DFT code's and VASP's mean charges of an element differed by 0.01 e in the median, and by about 0.3 e at most, in perchlorates, where our DFT code's match a calculation with all the electrons."}, "notes": ["Sites are numbered by element in the order of the structure's list, and are given only where an element's atoms differ by 0.05 e or more.", "A Bader charge is not an oxidation state: in a salt it's usually smaller, and in an alloy it also counts how the atoms share the space.", "Our own script averages the atoms' charges, and gives any maximum of the density on a bond between two like atoms of a non-metal or metalloid to those atoms.", "The values leave out spin–orbit coupling.", "The remaining notes are on the crystal's structure and ground state.", "In a wide-gap oxide of Ti, V, Nb, Ta, Mo or W, the gap in r²SCAN is typically 0 to 15% below the measured edge of absorption, by our tests.", "With spin–orbit coupling a gap in r²SCAN is usually too narrow, so it needn't be nearer the real one than the gap without."], "caution": "The crystal's structure or ground state is in some doubt; see the notes after the results.", "values": {"mean_charges_e": {"Pb": 1.53, "W": 3.07, "O": -1.15}, "charges_of_unlike_sites_e": {"O1": -1.25, "O2": -1.11, "O3": -1.14, "O4": -1.12, "O5": -1.2, "O6": -1.04, "O7": -1.12, "O8": -1.21}, "mean_basin_volumes_Å3": {"Pb": 21.3, "W": 9.1, "O": 13.5}}, "structure": {"cell": {"a": 7.368, "b": 7.1, "c": 14.687, "beta": 118.26}, "sites": [["Pb", "4e", 0.0047, 0.1915, 0.3518], ["Pb", "4e", 0.4681, 0.0713, 0.8433], ["W", "4e", 0.0071, 0.6577, 0.4162], ["W", "4e", 0.4252, 0.0523, 0.5827], ["O", "4e", 0.1411, 0.5734, 0.577], ["O", "4e", 0.1678, 0.2582, 0.7104], ["O", "4e", 0.1708, 0.6383, 0.9684], ["O", "4e", 0.1656, 0.5065, 0.3837], ["O", "4e", 0.1985, 0.216, 0.5349], ["O", "4e", 0.3821, 0.7069, 0.8346], ["O", "4e", 0.3848, 0.5808, 0.1759], ["O", "4e", 0.4108, 0.132, 0.4407]], "relaxed_in": "r²SCAN", "starting_structure": "a calculated one from the Materials Project"}, "ground_state": {"method": "r²SCAN", "program": "our DFT code", "energy_above_hull_meV_per_atom": 23, "magnetic_order": "none"}, "notes_on_the_results": {"notes": ["The remaining notes are on the crystal's structure and ground state.", "The crystal lies 23 meV per atom above another structure of this formula, a measured one (COD 9009813) in space group I4_1/a.", "The ground state's band edges weren't searched for again with spin–orbit coupling, so its gap with that may be too wide."]}, "run_times": {"this_property": ["Our DFT code, r²SCAN single point with Bader charges (48 atoms, 60 k-points): 54 s on 16 vCPUs (Intel Xeon)."]}}